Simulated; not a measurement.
{"property": "capture of carriers at a defect's level", "host": "α-Al₂O₃", "formula": "Al2O3", "space_group": "R-3c", "defect": "Ga on a site of Al next to Hf on a site of Al", "symbol": "Ga_Al–Hf_Al", "level": "(-2/-3)", "method": "Every value is calculated by DFT, and not measured, in our plane-wave PAW DFT code. Each is under its method's name: the screened hybrid HSE06; DD-r²SCAN, which is r²SCAN with a share of 1/ε∞ = 0.322 of unscreened exact exchange; the middle-range hybrid HISS; or plain r²SCAN, whose gap is too narrow. The cell has 190 sites, on r²SCAN's lattice, with one mean-value k-point and smooth cutoffs centred on 510 eV (HSE06 and HISS) and 540 eV (DD-r²SCAN and r²SCAN). Each charge's start came from a search of many sites, shapes and spins in r²SCAN and HSE06, on an earlier build. HSE06 relaxed those starts. To find two states that a downhill path joins, one charge's structure is then given the other charge and relaxed. Each method relaxed both states at those spins, and followed each along the line through the minima, with closed shells kept unpolarised. Lower electronic states were searched for at both minima's structures, and not at the other points. The points take a looser SCF tolerance than the default, which moved a test's energy by under 0.2 meV. Where the carrier leaves its orbital on the defect, the difference of the two curves is extended as a straight line. Levels have Kumagai and Oba's correction (Phys. Rev. B 89, 195205), and count from that method's own band edges. The ions beyond the cell are added, as a second vibration that a point charge displaces, to the relaxation energies, Huang–Rhys factors, light, barriers and cross-sections. Cross-sections follow Alkauskas, Yan and Van de Walle (Phys. Rev. B 90, 075202), on each method's anharmonic curves. All take HSE06's electron–phonon coupling with the bands within 26 meV of the edge, uncorrected for the cell's charge, and a point charge's Sommerfeld factor at HSE06's harmonic mean mass. That analysis is by our own code. There is no spin–orbit coupling, dispersion term, vibrational entropy or narrowing of the gap by vibrations.", "lab_check": {"result": "This kind missed most of the marks that were set before it was compared with measurements. Only its levels passed. The figures are HSE06's, mostly for Si, Ge and GaN, and no gate oxide or silicon nitride was checked.", "levels": "Passed in HSE06 and DD-r²SCAN, and missed in the other two. 55 of 57 were found, and missed by 0.13 eV on average (10% of the gap), and by up to 0.67. DD-r²SCAN's missed by 0.13, HISS's by 0.18 and r²SCAN's by 0.28. Differences within a host missed by 0.14 eV, which is 90% of their mean size, though those over 0.2 eV had the right sign in 93% of pairs. The only three in oxides (Ga₂O₃ and ZnO) were all about 0.4 eV too shallow (34 to 71% of their depth). HSE06's gaps of GaN and AlN are 8% too narrow, and the other hybrids' 5 to 16% too wide. Oxides' gaps may be further off.", "relaxation_energies": "Missed. 20 were too large by 0.17 eV on average (53% of the measured mean), as an offset and not a factor, and the other hybrids' were larger still. In GaN about 0.07 eV of that comes from how the measured ones are defined. Changes within a host were good to 28%, and those over 0.1 eV had the right sign in 96% of pairs. Ten phonon energies were 37% too low, largely as they leave out the ions beyond the cell.", "light": "Missed. All 16 energies were too low, by 0.45 eV on average (17%; DD-r²SCAN's missed by 12% and HISS's by 11%) and by up to 1.3 in ZnO, though changes over 0.2 eV within a host all had the right sign. Ten widths in GaN were within 11% on average, but their order was unreliable.", "cross_sections": "Missed badly. 30 of 44 got a value. The 16 that release under three times their relaxation energy were off by a median factor of 10, and by up to 10⁵. The other 14 were off by a median factor of about 6,000, and by up to 10¹⁰ or more, nearly all too low, as were all 7 at attractive centres.", "barriers": "Missed. The cross-sections' own had a value for only 11, which missed by 0.02 eV on average, or as much as their size. Of the 16 classical barriers on the curves, 8 were under 0.1 eV, and the rest were 0.12 to 2.3 eV. So a high barrier or a small cross-section here doesn't show that the real capture is slow."}, "known_error": "A random sample, of 69 levels of 25 defects, was repeated in HSE06 in a cell about twice as large, at one k-point. In gaps over 2 eV the levels moved by 0.3% of the gap on average, the relaxation energies by 1.5% of their mean and the barriers by 5% of theirs. In narrower gaps those were 1.3%, 7% and 27%, the last mostly in a few cases. Cross-sections typically moved under twofold, but at worst by over 10⁵ (in Ge). By the later, fuller set of those repeats, about one in nine distances between the minima, and one in seven Huang–Rhys factors, moved by 10% or more. Searching 26 crossings in all coordinates changed their barriers by about 20% of their mean, and lowered 5 by over 0.1 eV. In a small cell, VASP's HSE06 repeated 172 sums of the two relaxation energies to 0.3% of their mean in the wider gaps, and to 0.5% in the narrower. In one more it ended in another electronic state, and was 55% higher. A barrier that rests on an extended curve is rough. Searching 61 defects again, with three times the random moves, found a lower state at 7 of their 183 stable charges (4%).", "definitions": "Q is the mass-weighted distance along the straight line from the higher charge's minimum (x = 0) to the lower's (x = 1). A charge's relaxation energy is its energy at the other's structure above its own minimum. Its phonon energy is from the cell's curvature along Q about that minimum, and its Huang–Rhys factor counts the phonons in its relaxation. A barrier on the curves is the least classical energy at which the two states meet, with the carrier at its band's edge. Tunnelling or a crossing off the line can make a real activation energy far lower, and a repulsive centre's field adds to it. Marcus's is (released − λ)²/4λ, for the mean relaxation energy λ, where the two are within twofold. A capture is inverted if it releases more than the final charge's relaxation energy. Light's energies are vertical ones, between the level and that band's edge. They're given where they lie in the gap and both charges keep the carrier on the defect, and don't show that it glows. A width is at half height, for a Gaussian. It takes one vibration along the line for all those in the cell, and so is narrower than they would give wherever soft and stiff ones both take part. A cross-section is for direct capture by many phonons alone, into one final structure, and is the coefficient over √(3kT/m), with the density-of-states mass. It leaves out capture through excited or hydrogen-like states, other vibrations, Auger capture and light, so a real one can be far larger. The carrier is taken to be in its band, though many oxides trap holes by themselves. A host's atom between the sites, with an empty site beside it, has sometimes just swung aside by about 1 Å, with its bonds whole. A small v is a vacancy.", "notes_with_values_in_HSE06_unless_they_name_another_method": ["Some of these results are doubtful; see the notes after them."], "band_gap_eV": {"HSE06": 8.11, "DD-r²SCAN": 10.15, "HISS": 9.45, "r²SCAN": 7.15}, "level_above_valence_band_eV": {"HSE06": 8.15, "DD-r²SCAN": 9.43, "HISS": 8.97, "r²SCAN": 7.42}, "distance_between_the_minima_u½Å": {"HSE06": 3.26, "DD-r²SCAN": 3.29, "HISS": 3.43, "r²SCAN": 3.15}, "longest_move_of_an_atom_Å": {"HSE06": 0.39, "DD-r²SCAN": 0.4, "HISS": 0.41, "r²SCAN": 0.38}, "part_of_each_relaxation_energy_from_ions_beyond_the_cell_eV": 0.39, "states": [{"charge": -2, "net_spin_μB": 1, "structure_in_HSE06": "One Hf lies 0.38 Å from a 6-fold site of Al, with 6 O at 2.06 to 2.23 Å and 1 Ga at 2.50 Å. One Ga lies on a 6-fold site of Al, with 4 O at 1.93 to 2.52 Å and 1 Hf at 2.50 Å. Those two atoms are 2.50 Å apart.", "relaxation_energy_eV": {"HSE06": 1.9, "DD-r²SCAN": 2.0, "HISS": 2.04, "r²SCAN": 1.86}, "phonon_energy_meV": {"HSE06": 35, "DD-r²SCAN": 36, "HISS": 35, "r²SCAN": 36}, "Huang_Rhys_factor": {"HSE06": 46.0, "DD-r²SCAN": 48.0, "HISS": 51.0, "r²SCAN": 44.0}}, {"charge": -3, "net_spin_μB": 0, "structure_in_HSE06": "One Hf lies 0.41 Å from a 6-fold site of Al, with 6 O at 2.08 to 2.27 Å, 1 Ga at 2.49 Å and 1 Al at 2.58 Å. One Ga lies on a 6-fold site of Al, with 3 O at 1.93 to 1.99 Å and 1 Hf at 2.49 Å. Those two atoms are 2.49 Å apart. Of the host's other atoms, these have drawn together: Al–Al from 3.22 to 2.67 Å.", "relaxation_is_a_rough_one_from_an_extended_curve_in": "HSE06 and r²SCAN", "relaxation_energy_eV": {"HSE06": 1.81, "DD-r²SCAN": 1.97, "HISS": 2.05, "r²SCAN": 1.59}, "phonon_energy_meV": {"HSE06": 43, "DD-r²SCAN": 44, "HISS": 44, "r²SCAN": 43}, "Huang_Rhys_factor": {"HSE06": 37.0, "DD-r²SCAN": 39.0, "HISS": 41.0, "r²SCAN": 32.0}}], "electron_capture": {"reaction": "Ga_Al–Hf_Al(-2) + e⁻ → Ga_Al–Hf_Al(-3)", "centre": "repulsive", "energy_released_eV": {"HSE06": -0.04, "DD-r²SCAN": 0.72, "HISS": 0.48, "r²SCAN": -0.27}, "Marcus's_barrier_eV": {"HSE06": 0.48, "DD-r²SCAN": 0.2, "HISS": 0.3, "r²SCAN": 0.58}, "absorbed_light_that_frees_the_carrier_eV": {"HSE06": 1.86, "DD-r²SCAN": 2.73, "HISS": 2.52, "r²SCAN": 1.59}, "direct_multiphonon_cross_section_at_300_K_cm²": {"HSE06": "under 1e-24", "DD-r²SCAN": 3.6e-22, "HISS": 4.9e-24, "r²SCAN": "under 1e-24"}, "in_HSE06": {"coupling_eV_per_u½Å": 0.028, "coupling_taken_at": "Ga_Al–Hf_Al(-3)", "Sommerfeld_factor_at_300_K": 0.00023}}, "hole_capture": {"reaction": "Ga_Al–Hf_Al(-3) + h⁺ → Ga_Al–Hf_Al(-2)", "centre": "attractive", "energy_released_eV": {"HSE06": 8.15, "DD-r²SCAN": 9.43, "HISS": 8.97, "r²SCAN": 7.42}, "barrier_rests_on_an_extended_curve_in": "HSE06, DD-r²SCAN, HISS and r²SCAN", "barrier_on_the_curves_eV": {"HSE06": "over 2.5", "DD-r²SCAN": "over 2.5", "HISS": "over 2.5", "r²SCAN": "over 2.5"}, "Marcus's_barrier_eV": {"HSE06": "over 2.5", "DD-r²SCAN": "over 2.5", "HISS": "over 2.5", "r²SCAN": "over 2.5"}, "emitted_light_eV": {"HSE06": 6.26, "DD-r²SCAN": 7.42, "HISS": 6.92, "r²SCAN": 5.56}, "its_width_at_0_K_eV": {"HSE06": 0.7, "DD-r²SCAN": 0.72, "HISS": 0.72, "r²SCAN": 0.7}, "doubts_on_the_cross_section": "In HSE06 the capture releases over three times its relaxation energy, where one vibration gives far too little, and other routes usually take over. An attractive centre often captures much faster through its hydrogen-like states.", "direct_multiphonon_cross_section_at_300_K_cm²": {"HSE06": "under 1e-24", "DD-r²SCAN": "under 1e-24", "HISS": "under 1e-24", "r²SCAN": "under 1e-24"}, "in_HSE06": {"coupling_eV_per_u½Å": 0.017, "coupling_taken_at": "Ga_Al–Hf_Al(-3)", "Sommerfeld_factor_at_300_K": 46.0}}, "agreement_between_methods": {"the_level_lies": {"outside the gap": "HSE06 and r²SCAN", "in the gap's upper half": "DD-r²SCAN and HISS"}, "the_lower_barrier_on_the_curves_is": {"the electron's": "HSE06, DD-r²SCAN, HISS and r²SCAN"}, "the_electron's_capture_is": {"not inverted": "HSE06, DD-r²SCAN, HISS and r²SCAN"}, "the_hole's_capture_is": {"inverted": "HSE06, DD-r²SCAN, HISS and r²SCAN"}, "range_of_λ_among_the_hybrids_as_percent_of_its_mean": 10}, "atoms_in_HSE06": {"orbital_that_takes_the_carrier": "By Löwdin's projections at x = 0.5 and one k-point, which can make like atoms differ, it has 48% on Hf1 (mostly d), 11% on Al1 (mostly p), 9% on Al2 (mostly p) and 5% on O11 (mostly p), and 2% on the half of the atoms that is furthest from the defect.", "bonds_and_near_distances_that_change_most_Å_from_-2_to_-3": ["O13–Al2 2.062 → 2.449", "O10–Al2 2.016 → 2.370", "Al1–O12 2.107 → 2.335", "O14–Al1 1.992 → 2.162", "O15–Al2 1.914 → 2.032", "O7–Al1 1.979 → 2.082"], "columns": "atom | place at x = 0, in Å from the defect's middle | move to x = 1, in Å | moments at x = 0 and 1, in μB | Bader charges likewise", "nearest_atoms": ["Hf1 | -0.04 0.01 -1.25 | -0.04 -0.03 0.03 | 0.51 0.00 | 2.02 1.34", "Ga1 | 0.04 -0.01 1.25 | 0.04 -0.01 0.01 | 0.03 0.00 | 0.97 0.97", "O1 | 1.83 -0.06 1.97 | 0.03 0.01 0.01 | 0.00 0.00 | -1.64 -1.65", "O2 | -1.02 -1.44 2.01 | 0.00 0.00 0.00 | 0.01 0.00 | -1.66 -1.67", "O3 | -0.75 1.67 1.95 | 0.01 0.00 0.00 | 0.00 0.00 | -1.65 -1.65", "O4 | -1.92 0.17 -0.42 | 0.05 0.24 0.14 | 0.04 0.00 | -1.65 -1.64", "O5 | 1.24 -1.51 -0.63 | 0.11 0.06 -0.11 | 0.07 0.00 | -1.66 -1.64", "O6 | 0.91 1.69 -0.40 | -0.01 0.00 0.00 | 0.03 0.00 | -1.63 -1.63", "O7 | -0.76 -1.56 -2.54 | 0.01 0.04 -0.08 | 0.04 0.00 | -1.69 -1.68", "O8 | -1.03 1.55 -2.49 | 0.01 0.01 -0.01 | 0.01 0.00 | -1.68 -1.68", "O9 | 1.79 0.23 -2.50 | -0.02 0.03 -0.02 | 0.01 0.00 | -1.67 -1.68", "Al1 | 0.01 -2.71 -1.13 | -0.08 0.12 0.16 | 0.08 0.00 | 2.56 2.49", "Al2 | -2.33 -1.27 0.52 | 0.30 0.00 -0.24 | 0.05 0.00 | 2.58 2.49", "O10 | -3.12 -0.04 1.91 | -0.01 0.02 0.06 | 0.00 0.00 | -1.72 -1.72", "O11 | -1.67 -2.85 -0.28 | -0.09 -0.18 0.02 | 0.04 0.00 | -1.76 -1.79", "O12 | 1.50 -2.81 -2.62 | 0.02 -0.01 -0.05 | 0.00 0.00 | -1.72 -1.72", "O13 | -3.15 -2.59 1.88 | -0.02 -0.06 0.07 | 0.00 0.00 | -1.72 -1.71", "O14 | -0.73 -4.01 -2.45 | -0.01 0.00 -0.01 | 0.00 0.00 | -1.73 -1.72", "O15 | -4.07 -1.21 -0.28 | 0.10 0.01 -0.02 | 0.00 0.00 | -1.72 -1.72"]}, "curves_in_HSE06": {"columns": "x | Q in u½Å | the cell's energy in eV above its own minimum, of Ga_Al–Hf_Al(-2) | of Ga_Al–Hf_Al(-3). Brackets mark a point that the curve leaves out, as one charge's electrons are changing their state there or before it, and a dash one that wasn't obtained.", "points": ["-1.08 | -3.53 | 2.645 | –", "-0.82 | -2.69 | 1.421 | (2.739)", "-0.58 | -1.89 | 0.642 | (2.092)", "-0.31 | -1.01 | 0.163 | (1.664)", "0.00 | 0.00 | 0.000 | (1.283)", "0.25 | 0.82 | 0.093 | 0.893", "0.50 | 1.63 | 0.367 | 0.461", "0.75 | 2.45 | 0.832 | 0.130", "1.00 | 3.26 | 1.504 | 0.000", "1.27 | 4.13 | 2.470 | 0.186", "1.47 | 4.80 | 3.416 | 0.627", "1.68 | 5.49 | (4.671) | 1.426", "1.89 | 6.18 | (6.280) | 2.628"]}, "host_crystal": {"primitive_cell_Å": ["-4.7596 0.0000 0.0000", "2.3798 -4.1219 0.0000", "-2.3798 1.3740 4.3321"], "supercell_matrix": [[-2, -3, -1], [0, 2, -1], [3, 0, -1]], "nearest_image_Å": 12.7, "means_over_directions_in_r²SCAN": {"optical_permittivity": 3.1, "static_permittivity": 10.1, "mean_longitudinal_optical_phonon_meV": 108}, "masses_of_one_band_and_valley_in_HSE06": {"electron": {"density_of_states": 0.38, "harmonic_mean": 0.38}, "hole": {"density_of_states": 2.1, "harmonic_mean": 0.9}}}, "notes_on_the_results": {"notes_with_values_in_HSE06_unless_they_name_another_method": ["Ga_Al–Hf_Al(-2) is never the lowest charge (a negative U), by at least 0.20 eV: -1 and -3 are equal at 7.99 eV from the valence band's edge.", "This Ga_Al–Hf_Al(-3) lies 0.36 eV above the lowest that was found at that charge, and so is metastable. The level between the two charges' lowest states is at 7.79 eV from the valence band's edge.", "At the other charge's structure Ga_Al–Hf_Al(-3) has a lower electronic state than the one whose values are given: by 0.16 eV in DD-r²SCAN (net spin 0 μB) and 0.13 eV in HISS (net spin 2 μB).", "In HSE06 and r²SCAN the level lies outside the gap, so one of the two charges would give up its carrier to a band."]}, "run_times": ["HSE06 relaxation and search for lower electronic states in our DFT code, 4 runs (190 atoms): 20 to 32 s each on one H100.", "HSE06 in our DFT code: both charges' relaxations, the points of both curves, and the searches for lower electronic states (190 atoms): 195 s on one H100.", "HSE06 relaxation of the perfect supercell, and band edges in the primitive cell, in our DFT code (190 atoms): 22 s on one H200.", "HSE06 electron–phonon couplings with the band edges in our DFT code (190 atoms): 59 s on one H100.", "DD-r²SCAN in our DFT code: both charges' relaxations, the points of both curves, and the searches for lower electronic states (190 atoms): 293 s on one H100.", "DD-r²SCAN relaxation of the perfect supercell, and band edges in the primitive cell, in our DFT code (190 atoms): 14 s on one H200.", "HISS in our DFT code: both charges' relaxations, the points of both curves, and the searches for lower electronic states (190 atoms): 255 s on one H100.", "HISS relaxation of the perfect supercell, and band edges in the primitive cell, in our DFT code (190 atoms): 28 s on one H200.", "r²SCAN in our DFT code: both charges' relaxations, the points of both curves, and the searches for lower electronic states (190 atoms): 783 s on 32 vCPUs (AMD EPYC 9755).", "r²SCAN relaxation of the perfect supercell, and band edges in the primitive cell, in our DFT code (190 atoms): 12 s on 32 vCPUs (AMD EPYC)."]}